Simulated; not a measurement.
{"formula": "Cu2Ge", "space_group": "Pnma", "property": "Bader charges", "method": {"name": "r²SCAN, with Bader's analysis of the density", "program": "our DFT code", "known_error": "In our tests on over 100 crystals, our DFT code's and VASP's mean charges of an element differed by 0.01 e in the median, and by about 0.3 e at most, in perchlorates, where our DFT code's match a calculation with all the electrons."}, "notes": ["A Bader charge is not an oxidation state: in a salt it's usually smaller, and in an alloy it also counts how the atoms share the space.", "Our own script averages the atoms' charges, and gives any maximum of the density on a bond between two like atoms of a non-metal or metalloid to those atoms.", "Electrons between the atoms, as in an electride, count as an atom's unless the density has a maximum there."], "caution": "The crystal's structure or ground state is in some doubt; see the notes after the results.", "structure": {"cell": {"a": 5.782, "b": 3.649, "c": 7.519}, "sites": [["Cu", "4c", 0.1141, 0.25, 0.2386], ["Cu", "4c", 0.1149, 0.25, 0.5844], ["Ge", "4c", 0.166, 0.25, 0.9103]], "relaxed_in": "r²SCAN", "starting_structure": "a calculated one from the Alexandria database"}, "values": {"mean_charges_e": {"Cu": 0.04, "Ge": -0.09}, "mean_basin_volumes_Å3": {"Cu": 12.0, "Ge": 15.7}}, "ground_state": {"method": "r²SCAN", "program": "our DFT code", "energy_above_hull_meV_per_atom": 117, "magnetic_order": "none"}, "notes_on_the_results": {"notes": ["The remaining notes are on the crystal's structure and ground state.", "Another structure of this formula, one from Alexandria in space group P4/nmm, lies 36 meV per atom below the crystal."]}, "run_times": {"this_property": ["Our DFT code, r²SCAN single point with Bader charges (12 atoms, 600 k-points): 17 s on 16 vCPUs (AMD EPYC)."]}}